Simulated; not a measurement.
{"formula": "Na4HgSb2", "space_group": "R-3m", "property": "effective masses", "method": {"name": "r²SCAN+rVV10 without spin–orbit coupling or phonons, as the bare bands' conductivity masses, averaged over each edge's carriers at 300 K", "program": "The DFT code and BoltzTraP2 26.3.1", "known_error": "In our tests against HSE06 with spin–orbit coupling, r²SCAN's mean masses were 8% off for the electrons of 12 semiconductors and 13% off for the holes of nine, which were mostly too light."}, "notes": ["A carrier's mass is the harmonic mean over directions.", "The distance to the next band is the least at one k-point, among the states within 0.1 eV of the edge.", "Spin–orbit coupling on its heavy atoms can change the masses markedly.", "Spin–orbit coupling splits a degenerate valence top, and can make the holes' density-of-states mass lighter.", "Coordinates of k are in the reciprocal axes of the conventional cell.", "The remaining notes are on the crystal's structure and ground state.", "Without spin–orbit coupling, a narrow gap in r²SCAN+rVV10 of a compound of Sb, Te, Hg or Tl can be too wide as well as too narrow.", "With spin–orbit coupling a gap in r²SCAN+rVV10 is usually too narrow, so it needn't be nearer the real one than the gap without."], "values": {"electron_mass_mₑ": 0.6, "electron_masses_by_direction_mₑ": {"in the ab plane": 0.64, "along c": 0.53}, "electron_density_of_states_mass_mₑ": 1.9, "effective_density_of_conduction_states_at_300_K_per_cm3": 6.6e+19, "conduction_bottom_at": "near k = (0.51, 0, 0.1)", "distance_to_the_next_conduction_band_eV": 1.01, "hole_mass_mₑ": 0.94, "hole_masses_by_direction_mₑ": {"in the ab plane": 0.84, "along c": 1.2}, "hole_density_of_states_mass_mₑ": 2.1, "effective_density_of_valence_states_at_300_K_per_cm3": 7.8e+19, "valence_top_at": "zone-boundary point k = (0, 0, 1.5)", "distance_to_the_next_valence_band_eV": 0.0}, "structure": {"cell": {"a": 5.357, "c": 27.924}, "sites": [["Na", "6c", 0, 0, 0.2086], ["Na", "6c", 0, 0, 0.4], ["Hg", "3a", 0, 0, 0], ["Sb", "6c", 0, 0, 0.095]], "relaxed_in": "r²SCAN+rVV10", "starting_structure": "a calculated one from the Open Quantum Materials Database"}, "ground_state": {"method": "r²SCAN+rVV10", "program": "dft", "energy_above_hull_meV_per_atom": 24, "magnetic_order": "none"}, "notes_on_the_results": {"notes": ["Two bands meet at the valence top, to within 5 meV."]}, "run_times": {"this_property": ["r²SCAN+rVV10 single point with band energies, 2 runs (7 atoms, 49 k-points): 9 s (bands at 1 k-point) and 15 s (bands at 35 k-points) on 4 vCPUs (Intel Xeon).", "r²SCAN+rVV10 single point with band energies, 5 runs (7 atoms, 49 k-points): from 7 s (bands at 214 k-points) to 15 s (bands at 320 k-points) on 16 vCPUs (Intel Xeon), summing to 53 s.", "BoltzTraP2, band interpolation and Boltzmann transport (7 atoms, 3 bands, 722 irreducible k-points): 16 s on 4 vCPUs (AMD EPYC).", "Together these used 17 vCPU-minutes."]}}